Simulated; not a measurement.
{"formula": "Na4Al3Ge3O12Br", "space_group": "P-43n", "property": "large polarons", "method": {"name": "r²SCAN, by Fröhlich's model and Feynman's solution of it, from the band masses, the Born charges and the vibrations at Γ", "program": "dft", "known_error": "In our tests on six simple semiconductors and halides, the electrons' coupling lay within 20% of the value that follows from measurements in five (listed by Devreese, arXiv:cond-mat/0004497) and was half of it in CuCl (whose measured phonon we took from memory), and holes, edges of d or f bands and compounds of Pb, Bi or Po weren't tested."}, "notes": ["Spin–orbit coupling is left out. Where an edge is made of the levels of Br, other than s levels, it can change that carrier's mass severalfold, and the other values change with the mass.", "Masses are in electron masses, at the polar phonons' energy from each band edge, and α is the Fröhlich coupling. The model leaves out short-range forces, which can trap a carrier whatever its α.", "The remaining notes are on the crystal's structure and ground state.", "The gap in r²SCAN is typically 20 to 30% too narrow, by our tests."], "caution": "Some of these results are doubtful; see the notes after them.", "structure": {"cell": {"a": 9.091}, "sites": [["Na", "8e", 0.1807, 0.1807, 0.1807], ["Al", "6c", 0.25, 0.5, 0], ["Ge", "6d", 0.25, 0, 0.5], ["O", "24i", 0.0704, 0.3559, 0.6447], ["Br", "2a", 0, 0, 0]], "relaxed_in": "r²SCAN", "starting_structure": "a measured one from the Crystallography Open Database"}, "values": {"electron_frohlich_coupling": 2.71, "electron_polaron_binding_meV": 143, "electron_polaron_mass_m_e": 0.8, "hole_frohlich_coupling": 15.6, "hole_polaron_binding_meV": null, "hole_polaron_mass_m_e": null, "mean_longitudinal_polar_phonon_meV": 51}, "ground_state": {"method": "r²SCAN", "program": "dft", "energy_above_hull_meV_per_atom": 0, "magnetic_order": "none"}, "notes_on_the_results": {"notes": ["ε∞ is 2.38 and ε₀ is 5.11, and 1/ε∞ − 1/ε₀, as a mean over directions, is 0.225. The longitudinal polar modes that screen most lie between 13 and 116 meV. One mean stands for them only roughly.", "Electrons, at Γ: the conductivity mass is 0.46, and α uses ⟨√m⟩² = 0.46. Summed over the polar modes, α is 2.71, and with a mean phonon of 51 meV the length √(ħ/2mω) is 12.7 Å. The polaron is bound by 143 meV, and its mass is 0.80.", "Holes, at Γ: the conductivity mass is 17, and α uses ⟨√m⟩² = 15, over 3 bands. Summed over the polar modes, α is 15.64, and with a mean phonon of 51 meV the length √(ħ/2mω) is 2.2 Å. The polaron is bound by 1470 meV, and its mass is 18000. The bands' mixing, which is left out, would make the polaron heavier. By direction and band, the masses run from about 5.2 to 28 or more, so one mass stands for them only roughly. The polaron's binding and mass count as no value, since so strongly coupled a carrier may well trap itself and hop, which a large polaron's model doesn't describe."]}, "run_times": {"this_property": ["r²SCAN DFPT Γ-point phonons, permittivity and Born charges with their ground state (46 atoms, 3×3×3 k-mesh, further k-points of its own for the field's response): 4.3 min on 16 vCPUs (Intel Xeon).", "r²SCAN single point with band energies (46 atoms, 3×3×3 k-mesh, bands at 49 k-points): 1.7 min on 16 vCPUs (Intel Xeon).", "Together these used 96 vCPU-minutes."]}}